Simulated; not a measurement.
{"formula": "La3GaSi", "space_group": "P2_1/m", "property": "Bader charges", "method": {"name": "r²SCAN, with Bader's analysis of the density", "program": "our DFT code", "known_error": "In our tests on over 100 crystals, our DFT code's and VASP's mean charges of an element differed by 0.01 e in the median, and by about 0.3 e at most, in perchlorates, where our DFT code's match a calculation with all the electrons."}, "notes": ["Sites are numbered by element in the order of the structure's list, and are given only where an element's atoms differ by 0.05 e or more.", "A Bader charge is not an oxidation state: in a salt it's usually smaller, and in an alloy it also counts how the atoms share the space.", "Our own script averages the atoms' charges, and gives any maximum of the density on a bond between two like atoms of a non-metal or metalloid to those atoms.", "Electrons between the atoms, as in an electride, count as an atom's unless the density has a maximum there."], "values": {"mean_charges_e": {"La": 1.03, "Ga": -1.39, "Si": -1.69}, "charges_of_unlike_sites_e": {"La1": 0.97, "La2": 1.19, "La3": 0.92}, "mean_basin_volumes_Å3": {"La": 26.6, "Ga": 30.0, "Si": 30.8}}, "structure": {"cell": {"a": 6.839, "b": 4.751, "c": 8.653, "beta": 90.49}, "sites": [["La", "2e", 0.2438, 0.25, 0.0481], ["La", "2e", 0.2412, 0.25, 0.4581], ["La", "2e", 0.7478, 0.25, 0.2127], ["Ga", "2e", 0.5653, 0.25, 0.7505], ["Si", "2e", 0.942, 0.25, 0.7505]], "relaxed_in": "r²SCAN", "starting_structure": "a calculated one from the Alexandria database"}, "ground_state": {"method": "r²SCAN", "program": "our DFT code", "energy_above_hull_meV_per_atom": 47, "magnetic_order": "none"}, "run_times": {"this_property": ["Our DFT code, r²SCAN single point with Bader charges (10 atoms, 320 k-points): 14 s on 16 vCPUs (AMD EPYC)."]}}